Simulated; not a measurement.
{"formula": "NbV2Rh3", "space_group": "P4/mmm", "property": "optical response and colour of a metal", "method": {"name": "r²SCAN", "program": "dft", "known_error": "In our tests on 21 metals, its reflectance near 633 nm missed the measured one by 4 percentage points in the median, but by 19 to 28 in copper, TiN and AuAl₂, and in an earlier test by 38 in VN."}, "notes": ["The spectrum is that of independent particles, without local fields or spin–orbit coupling. The free electrons' damping isn't calculated, but taken as 0.1 eV. The transitions between bands are smeared by 0.1 eV, and their lifetimes, which would smooth peaks and dips, are left out.", "A reflectance is a flat surface's at normal incidence, and the colour is that of its mirror reflection in daylight. They and ε are means over polarisations. The film is free-standing and has that mean ε, and the sunlight is AM1.5G. The sphere is far smaller than the wavelength, and a value for a range is a mean over photon energy.", "These are the figures of the magnetic order that is given, and can change much with that order. The plasma energy and colour can be far off if the moments are false.", "The lowest plasmon is taken as the first energy at which ε₁ rises through zero with an ε₂ under 2, or under 5 if that zero is sharp. The strongest peak of energy loss can lie far higher. Over 8 eV ε₁ often grazes zero, so the plasmon can be many eV wide, and another zero could have counted. Its energy hasn't been tested against measurement.", "The remaining notes are on the crystal's structure and ground state.", "r²SCAN can give a metal moments that are too large, or that the real one lacks, and can choose the wrong order."], "structure": {"cell": {"a": 2.795, "c": 10.97}, "sites": [["Nb", "1a", 0, 0, 0], ["V", "2g", 0, 0, 0.338], ["Rh", "1d", 0.5, 0.5, 0.5], ["Rh", "2h", 0.5, 0.5, 0.1853]], "relaxed_in": "r²SCAN", "starting_structure": "a calculated one from the Alexandria database"}, "values": {"unscreened_plasma_energy_of_free_electrons_eV": 5.31, "least_unscreened_plasma_energy_over_polarisations_eV": 3.82, "polarisation_of_plasmon_and_onset": "across c", "lowest_plasmon_eV": 10.28, "interband_onset_eV": null, "reflectance_percent": {"450 nm": 65, "550 nm": 64, "633 nm": 64, "650 nm": 64}, "permittivity_at_633_nm": {"ε1": -0.51, "ε2": 40}, "interband_ε2": {"0.5 eV": 86, "0.75 eV": 46, "1 eV": 39, "1.25 eV": 40, "1.5 eV": 40, "2 eV": 39, "3 eV": 23, "5 eV": 10}, "plasmonic_quality_−ε1/ε2_at_633_nm": 0.01, "colour_CIELAB": {"L*": 84, "a*": 0, "b*": 0, "C*": 0}, "sunlight_absorbed_by_an_opaque_piece_percent": 34, "daylight_through_a_10_nm_film_percent": 11, "width_of_hyperbolic_range_eV": 0.0, "absorption_of_a_small_sphere_in_water_um2_per_um3": {"400 to 700 nm": 8.5, "700 to 1350 nm": 3.5}, "mean_interband_ε2_from_800_to_2500_nm": 46}, "ground_state": {"method": "r²SCAN", "program": "dft", "energy_above_hull_meV_per_atom": 43, "magnetic_order": "antiferromagnetic"}, "notes_on_the_results": {"notes": ["The free electrons' plasma energy is 5.31 eV (5.9 across c and 3.8 along c). The plasmon is given for light polarised across c, where the crystal conducts best. That polarisation's ε₁ first rises through zero at 1.06 eV, but with an ε₂ of 45 that is too damped to count as a plasmon. The lowest zero that is sharp, or has little loss, is the plasmon at 10.28 eV.", "For light polarised across c, the ε₂ of the transitions between bands is already over 1 at 0.3 eV, the lowest energy that is looked at, so no onset is given. A clear window, in which it stays under 1 just above the plasmon, is looked for only where the plasmon lies under 5 eV.", "At 633 nm, by axis, ε is −3.5 + 44i across c and 5.5 + 33i along c. Depending on the polarisation, it reflects 67% across c and 59% along c, a contrast of 7 points by the unrounded values.", "The absorption of a small sphere of it in water has no strong, clear peak between 0.5 and 5 eV, but rises to 43 μm² per μm³ by 5 eV. The sphere's plasmon needs ε₁ near −3.5 and a small ε₂.", "From 1.75 eV to 2.56 eV, ε₁ is negative for one polarisation and positive for another, and that is the widest of several such stretches. But to count as hyperbolic it has to be larger in size than ε₂ in both, and no such range is 0.05 eV wide. Within that stretch it comes nearest at 2.06 eV, where ε is −5.9 + 41i across c and 4.4 + 31i along c."]}, "run_times": {"this_property": ["r²SCAN single point with independent-particle optics (12 atoms, 800 k-points, 207 bands, k·p interpolation between the k-points, spin-polarised): 3.0 min on 16 vCPUs (AMD EPYC)."]}}